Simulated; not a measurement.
{"material": "SrHf₀.₂₅Ti₀.₇₅O₃/BaTiO₃ on BaTiO₃(001)", "family": "junctions of perovskite oxides", "design": {"substrate": "BaTiO3", "face": "001", "first": "SrHf0.25Ti0.75O3", "second": "BaTiO3"}, "junction": "SrHf₀.₂₅Ti₀.₇₅O₃/BaTiO₃ on BaTiO₃(001)", "structure": "perovskite", "substrate": "BaTiO₃", "face": "(001)", "method": {"program": "dft", "version": "0.2.0 for most permittivities and relaxations of superlattices", "settings": "PAW at 520 eV. Each layer is relaxed in r²SCAN as a strained bulk crystal. Its band edges are those of a dielectric-dependent hybrid, which is PBE0 with its share of exact exchange set once to the inverse of the layer's electronic permittivity in r²SCAN. r²SCAN adds the shifts from a finer k-mesh and from spin–orbit coupling. The potentials at the atoms of an r²SCAN superlattice line up the two layers, whose middles are held while the interfaces relax, and the barriers are the mean of its two interfaces'."}, "check_against_measurements": {"summary": "The barrier for holes was compared with five measured junctions (Schafranek et al., 2011; Treske et al., 2015; Baniecki et al., 2017; Kim et al., 2019; Hoffmann et al., 2026), which are too few for a verdict. Two of the five are photoemission values that their authors think 0.3 and 0.4 eV too small, and two more junctions were left out since laboratories disagree. Its mean error was 0.58 eV in a value, more than the measured values' mean size of 0.34 eV, and 0.43 eV in a change between two junctions, which beats predicting no change (0.73 eV) only through one of the five. Two barriers calculated as 1.1 eV were measured as 0.16 and 0.30 eV, and one calculated as −0.54 eV as 0.15 eV. HSE06, which hadn't been chosen beforehand, did better on the same five, with 0.37 eV in a value and 0.16 eV in a change. The barrier for electrons did worse than predicting no change, with a mean error of 1.2 eV on six junctions, whose values were derived from valence offsets and gaps, or from tunnelling fits that their authors call underestimates (Kim et al., 2017 and 2019; Cho et al., 2021). Alloys and the gaps are unchecked.", "properties": {"barrier for holes": {"bar": "missed, with too few cases, an error in a change of 0.43 eV, against a bar of 0.35 and 0.73 for predicting no change, and an error in a value of 0.58 eV, against a bar of 0.17", "least_change_taken_as_resolved": "0.75 eV"}}, "failed": {"barrier for electrons": "an error in a change of 0.83 eV, against a bar of 0.13 and 0.27 for predicting no change"}}, "warnings": "An alloy is one small ordered cell, the interfaces are undoped, and the atoms don't vibrate. Whether a layer could be grown, or would relax its strain, separate or take another structure, is untested. Each bulk layer keeps a centre of inversion, so a ferroelectric is calculated unpolarised. The superlattice's free planes can polarise. In five junctions with a titanate, barring their moves in the plane changed the r²SCAN line-up by up to 0.05 eV. Relaxed in the DFT code's r²SCAN, eleven alloys' lattice constants lay from 0.1% below to 0.8% above the interpolated ones, so an alloy's strains can be out by that much. Two B cations in equal amounts are in rock-salt order, whose gap may be far from a random alloy's. The layers share an AO plane at one interface and a BO₂ plane at the other, and the barriers are the mean of the two. Those planes leave no charge even where the cations' valences differ, so any electron gas is left out.", "definitions": "The barrier for electrons is the second layer's conduction edge less the first's, and that for holes is the first's valence edge less the second's. Of the four methods, the last is the result, and the only one that the check against measurements speaks of. The substrate only sets the lattice in the plane. Strain is positive under tension, against a lattice that in an alloy is interpolated linearly between calculated ones.", "barriers_from_the_first_layer_into_the_second_eV": {"r²SCAN": {"electrons": -0.096, "holes": -0.106}, "HSE06": {"electrons": -0.161, "holes": -0.093}, "dielectric-dependent hybrid": {"electrons": -0.233, "holes": -0.251}, "that hybrid with spin–orbit coupling": {"electrons": -0.241, "holes": -0.258}}, "calculated_alignment": "straddling (type I)", "layers": [{"material": "SrHf₀.₂₅Ti₀.₇₅O₃", "is_an_ordered_model_of_an_alloy": true, "strains_along_the_cell_vectors_in_the_plane_percent": [1.09, 1.09], "principal_strains_in_the_plane_percent": [1.09, 1.09], "strain_along_the_growth_percent": -0.34, "mean_bonds_A": {"Hf–O": 2.063, "Ti–O": 1.977}, "mean_B_O_B_angles_degrees": {"in the plane": 168.3, "across the plane": 169.3}, "electronic_permittivity_r2scan": 5.2, "share_of_exact_exchange": 0.192, "orbitals_of_the_edges_r2scan": {"valence": {"O 2p": 0.996}, "conduction": {"O 2p": 0.006, "Ti 3d": 0.992}}, "gap_eV": {"r²SCAN": 2.374, "HSE06": 3.476, "dielectric-dependent hybrid": 3.687, "that hybrid with spin–orbit coupling": 3.686}, "structure_before_relaxing_A": {"symbols": ["O", "O", "O", "O", "O", "O", "O", "O", "O", "O", "O", "O", "Hf", "Ti", "Ti", "Ti", "Sr", "Sr", "Sr", "Sr"], "cell": [[5.649, 0.0, 0.0], [0.0, 5.649, 0.0], [0.0, 0.0, 7.850692]], "positions": [[1.271025, 1.553475, -0.196283], [4.095525, 1.271025, 0.196283], [1.553475, 4.377975, -0.196283], [4.377975, 4.095525, 0.196283], [0.282428, 0.0, 1.962673], [2.542072, 2.8245, 1.962673], [1.271025, 1.553475, 4.121629], [4.095525, 1.271025, 3.729063], [1.553475, 4.377975, 4.121629], [4.377975, 4.095525, 3.729063], [-0.282428, 0.0, 5.888019], [3.106928, 2.8245, 5.888019], [0.0, 0.0, 0.0], [2.8245, 2.8245, 0.0], [0.0, 0.0, 3.925346], [2.8245, 2.8245, 3.925346], [2.8245, 0.0, 1.962673], [0.0, 2.8245, 1.962673], [2.8245, 0.0, 5.888019], [0.0, 2.8245, 5.888019]]}, "structure_after_relaxing_A": {"symbols": ["O", "O", "O", "O", "O", "O", "O", "O", "O", "O", "O", "O", "Hf", "Ti", "Ti", "Ti", "Sr", "Sr", "Sr", "Sr"], "cell": [[5.649, 0.0, 0.0], [0.0, 5.649, 0.0], [0.003744, -0.020883, 7.874952]], "positions": [[1.275303, 1.61058, 7.742726], [4.016857, 1.270208, 0.124786], [1.635888, 4.357908, 7.750166], [4.377441, 4.017536, 0.132226], [0.192079, 0.007913, 2.03518], [2.648638, 2.828343, 1.986785], [1.434104, 1.385019, 4.061703], [4.256602, 1.42216, 3.817762], [1.396142, 4.205956, 4.05719], [4.21864, 4.243097, 3.813249], [5.460665, -0.028796, 5.839772], [3.004106, 2.799774, 5.888167], [-0.0, 0.0, -0.0], [2.8245, 2.8245, -0.0], [0.001872, -0.010442, 3.937476], [2.826372, 2.814058, 3.937476], [2.819367, -0.033863, 2.029511], [0.008308, 2.796886, 2.030981], [2.833377, 0.01298, 5.84544], [-0.004563, 2.831231, 5.843971]]}}, {"material": "BaTiO₃", "is_an_ordered_model_of_an_alloy": false, "strains_along_the_cell_vectors_in_the_plane_percent": [0.0, 0.0], "principal_strains_in_the_plane_percent": [0.0, 0.0], "strain_along_the_growth_percent": -0.01, "mean_bonds_A": {"Ti–O": 1.997}, "mean_B_O_B_angles_degrees": {"in the plane": 180.0, "across the plane": 180.0}, "electronic_permittivity_r2scan": 6.04, "share_of_exact_exchange": 0.165, "orbitals_of_the_edges_r2scan": {"valence": {"O 2p": 1.0}, "conduction": {"Ti 3d": 1.0}}, "gap_eV": {"r²SCAN": 2.173, "HSE06": 3.222, "dielectric-dependent hybrid": 3.203, "that hybrid with spin–orbit coupling": 3.187}, "structure_before_relaxing_A": {"symbols": ["O", "O", "O", "O", "O", "O", "O", "O", "O", "O", "O", "O", "Ti", "Ti", "Ti", "Ti", "Ba", "Ba", "Ba", "Ba"], "cell": [[5.649, 0.0, 0.0], [0.0, 5.649, 0.0], [0.0, 0.0, 7.988]], "positions": [[1.271025, 1.553475, -0.199722], [4.095525, 1.271025, 0.199722], [1.553475, 4.377975, -0.199722], [4.377975, 4.095525, 0.199722], [0.282418, 0.0, 1.997], [2.542082, 2.8245, 1.997], [1.271025, 1.553475, 4.193722], [4.095525, 1.271025, 3.794278], [1.553475, 4.377975, 4.193722], [4.377975, 4.095525, 3.794278], [-0.282418, 0.0, 5.991], [3.106918, 2.8245, 5.991], [0.0, 0.0, 0.0], [2.8245, 2.8245, 0.0], [0.0, 0.0, 3.994], [2.8245, 2.8245, 3.994], [2.8245, 0.0, 1.997], [0.0, 2.8245, 1.997], [2.8245, 0.0, 5.991], [0.0, 2.8245, 5.991]]}, "structure_after_relaxing_A": {"symbols": ["O", "O", "O", "O", "O", "O", "O", "O", "O", "O", "O", "O", "Ti", "Ti", "Ti", "Ti", "Ba", "Ba", "Ba", "Ba"], "cell": [[5.649, 0.0, 0.0], [0.0, 5.649, 0.0], [0.0, 0.0, 7.987592]], "positions": [[1.412402, 1.412211, 7.987475], [4.236902, 1.412289, 0.000116], [1.412098, 4.236711, 7.987475], [4.236598, 4.236789, 0.000116], [0.000198, -4.3e-05, 1.996898], [2.824302, 2.824457, 1.996898], [1.412402, 1.412211, 3.993912], [4.236902, 1.412289, 3.99368], [1.412098, 4.236711, 3.993912], [4.236598, 4.236789, 3.99368], [5.648802, 4.3e-05, 5.990694], [2.824698, 2.824543, 5.990694], [0.0, 0.0, -0.0], [2.8245, 2.8245, -0.0], [-0.0, 0.0, 3.993796], [2.8245, 2.8245, 3.993796], [2.824537, -9e-06, 1.996898], [-3.7e-05, 2.824491, 1.996898], [2.824463, 9e-06, 5.990694], [3.7e-05, 2.824509, 5.990694]]}}], "superlattice": {"thicknesses_A": {"BaTiO₃": 22.0, "SrHf₀.₂₅Ti₀.₇₅O₃": 25.6}, "atoms_held": [1, 3, 6, 8, 11, 14, 17, 20, 23, 26, 29, 31, 34, 36, 39, 42, 45, 48, 51, 53, 56, 59, 63, 66, 70, 73, 76, 79, 82, 85, 89, 92, 95, 98, 102, 105, 108, 111, 115, 118], "structure_before_relaxing_A": {"symbols": ["O", "O", "O", "O", "O", "O", "O", "O", "O", "O", "O", "O", "O", "O", "O", "O", "O", "O", "O", "O", "O", "O", "O", "O", "O", "O", "O", "O", "O", "O", "O", "O", "O", "Ti", "Ti", "Ti", "Ti", "Ti", "Ti", "Ti", "Ti", "Ti", "Ti", "Ti", "Ba", "Ba", "Ba", "Ba", "Ba", "Ba", "Ba", "Ba", "Ba", "Ba", "Ba", "O", "O", "O", "O", "O", "O", "O", "O", "O", "O", "O", "O", "O", "O", "O", "O", "O", "O", "O", "O", "O", "O", "O", "O", "O", "O", "O", "O", "O", "O", "O", "O", "O", "O", "O", "O", "O", "O", "O", "Hf", "Hf", "Hf", "Ti", "Ti", "Ti", "Ti", "Ti", "Ti", "Ti", "Ti", "Ti", "Ti", "Sr", "Sr", "Sr", "Sr", "Sr", "Sr", "Sr", "Sr", "Sr", "Sr", "Sr", "Sr", "Sr"], "cell": [[5.649, 0.0, 0.0], [0.0, 5.649, 0.0], [0.012168, -0.06787, 47.559472]], "positions": [[1.42457, 1.344341, 47.559355], [1.412402, 1.412211, 7.987475], [1.412402, 1.412211, 15.975067], [4.236902, 1.412289, 7.987708], [4.236902, 1.412289, 15.9753], [1.424266, 4.168841, 47.559355], [1.412098, 4.236711, 7.987475], [1.412098, 4.236711, 15.975067], [4.236598, 4.236789, 7.987708], [4.236598, 4.236789, 15.9753], [5.649198, -4.3e-05, 1.996898], [5.649198, -4.3e-05, 9.98449], [5.649198, -4.3e-05, 17.972082], [2.824302, 2.824457, 1.996898], [2.824302, 2.824457, 9.98449], [2.824302, 2.824457, 17.972082], [1.412402, 1.412211, 3.993912], [1.412402, 1.412211, 11.981504], [1.412402, 1.412211, 19.969096], [4.236902, 1.412289, 3.99368], [4.236902, 1.412289, 11.981272], [4.236902, 1.412289, 19.968864], [1.412098, 4.236711, 3.993912], [1.412098, 4.236711, 11.981504], [1.412098, 4.236711, 19.969096], [4.236598, 4.236789, 3.99368], [4.236598, 4.236789, 11.981272], [4.236598, 4.236789, 19.968864], [5.648802, 4.3e-05, 5.990694], [5.648802, 4.3e-05, 13.978286], [2.824698, 2.824543, 5.990694], [2.824698, 2.824543, 13.978286], [2.824698, 2.824543, 21.965878], [-0.0, -0.0, 0.0], [5.649, -0.0, 7.987592], [5.649, -0.0, 15.975184], [2.8245, 2.8245, 7.987592], [2.8245, 2.8245, 15.975184], [5.649, -0.0, 3.993796], [5.649, -0.0, 11.981388], [5.649, -0.0, 19.96898], [2.8245, 2.8245, 3.993796], [2.8245, 2.8245, 11.981388], [2.8245, 2.8245, 19.96898], [2.824537, -9e-06, 1.996898], [2.824537, -9e-06, 9.98449], [2.824537, -9e-06, 17.972082], [5.648963, 2.824491, 1.996898], [5.648963, 2.824491, 9.98449], [5.648963, 2.824491, 17.972082], [2.824463, 9e-06, 5.990694], [2.824463, 9e-06, 13.978286], [5.649037, 2.824509, 5.990694], [5.649037, 2.824509, 13.978286], [5.649037, 2.824509, 21.965878], [1.272495, 1.626243, 23.80239], [1.276239, 1.60536, 31.677342], [1.279983, 1.584477, 39.552294], [4.017793, 1.264988, 24.059402], [4.021537, 1.244104, 31.934354], [4.025281, 1.223222, 39.809306], [4.016857, 1.270208, 0.124786], [1.63308, 4.37357, 23.80983], [1.636824, 4.352688, 31.684782], [1.640568, 4.331805, 39.559734], [4.378377, 4.012316, 24.066842], [4.382121, 3.991432, 31.941794], [4.385865, 3.970549, 39.816746], [4.377441, 4.017536, 0.132226], [0.193015, 0.002692, 25.969796], [0.196759, -0.018191, 33.844748], [0.200503, -0.039074, 41.7197], [2.649574, 2.823122, 25.921401], [2.653318, 2.80224, 33.796353], [2.657062, 2.781356, 41.671305], [1.43504, 1.379798, 27.996319], [1.438784, 1.358916, 35.871271], [1.442528, 1.338033, 43.746223], [4.257538, 1.41694, 27.752378], [4.261282, 1.396057, 35.62733], [4.265026, 1.375174, 43.502282], [1.397078, 4.200735, 27.991806], [1.400822, 4.179852, 35.866758], [1.404566, 4.158969, 43.74171], [4.219576, 4.237876, 27.747865], [4.22332, 4.216993, 35.622817], [4.227064, 4.19611, 43.497769], [5.457857, -0.013133, 21.899436], [5.461601, -0.034016, 29.774388], [5.465345, 5.594101, 37.64934], [5.469089, 5.573218, 45.524292], [3.005042, 2.794554, 29.822783], [3.008786, 2.773671, 37.697735], [3.01253, 2.752788, 45.572687], [5.649936, -0.005221, 23.934616], [5.65368, -0.026104, 31.809568], [5.657424, -0.046987, 39.68452], [2.825436, 2.81928, 23.934616], [2.82918, 2.798397, 31.809568], [2.832924, 2.777514, 39.68452], [2.8245, 2.8245, 0.0], [5.651808, -0.015662, 27.872092], [5.655552, -0.036545, 35.747044], [5.659296, -0.057428, 43.621996], [2.827308, 2.808838, 27.872092], [2.831052, 2.787955, 35.747044], [2.834796, 2.767072, 43.621996], [2.820303, 5.609916, 25.964127], [2.824047, 5.589034, 33.839079], [2.827791, 5.56815, 41.714031], [0.009244, 2.791666, 25.965597], [0.012988, 2.770782, 33.840549], [0.016732, 2.7499, 41.715501], [2.830569, 0.028642, 21.905104], [2.834313, 0.007759, 29.780056], [2.838057, -0.013124, 37.655008], [2.841801, -0.034007, 45.52996], [5.645373, 2.82601, 29.778587], [5.649117, 2.805128, 37.653539], [5.652861, 2.784244, 45.528491]]}, "structure_after_relaxing_A": {"symbols": ["O", "O", "O", "O", "O", "O", "O", "O", "O", "O", "O", "O", "O", "O", "O", "O", "O", "O", "O", "O", "O", "O", "O", "O", "O", "O", "O", "O", "O", "O", "O", "O", "O", "Ti", "Ti", "Ti", "Ti", "Ti", "Ti", "Ti", "Ti", "Ti", "Ti", "Ti", "Ba", "Ba", "Ba", "Ba", "Ba", "Ba", "Ba", "Ba", "Ba", "Ba", "Ba", "O", "O", "O", "O", "O", "O", "O", "O", "O", "O", "O", "O", "O", "O", "O", "O", "O", "O", "O", "O", "O", "O", "O", "O", "O", "O", "O", "O", "O", "O", "O", "O", "O", "O", "O", "O", "O", "O", "O", "Hf", "Hf", "Hf", "Ti", "Ti", "Ti", "Ti", "Ti", "Ti", "Ti", "Ti", "Ti", "Ti", "Sr", "Sr", "Sr", "Sr", "Sr", "Sr", "Sr", "Sr", "Sr", "Sr", "Sr", "Sr", "Sr"], "cell": [[5.649, 0.0, 0.0], [0.0, 5.649, 0.0], [0.012168, -0.06787, 47.559472]], "positions": [[1.40726, 1.298488, 47.445292], [1.412402, 1.412211, 7.987475], [1.461931, 1.427403, 15.977181], [4.236902, 1.412289, 7.987708], [4.295313, 1.390301, 15.981485], [1.436765, 4.126357, 47.445696], [1.412098, 4.236711, 7.987475], [1.462861, 4.221181, 15.975062], [4.236598, 4.236789, 7.987708], [4.295684, 4.256091, 15.97962], [5.650241, -0.000874, 1.954761], [5.649198, -4.3e-05, 9.98449], [5.65897, -0.00608, 17.980246], [2.79166, 2.822854, 1.973885], [2.824302, 2.824457, 9.98449], [2.81868, 2.825408, 17.957783], [1.352, 1.39646, 3.974494], [1.412402, 1.412211, 11.981504], [1.384945, 1.373763, 19.999958], [4.181831, 1.438645, 3.964367], [4.236902, 1.412289, 11.981272], [4.186531, 1.425358, 19.960511], [1.354543, 4.266216, 3.974894], [1.412098, 4.236711, 11.981504], [1.37476, 4.258908, 20.009514], [4.179418, 4.223574, 3.963356], [4.236598, 4.236789, 11.981272], [4.167166, 4.231533, 19.979026], [5.632803, 0.003234, 5.980489], [5.648802, 4.3e-05, 13.978286], [2.812124, 2.82766, 5.987359], [2.824698, 2.824543, 13.978286], [2.85207, 2.787659, 21.9459], [-0.003591, 0.105773, -0.032879], [5.649, 0.0, 7.987592], [5.556096, -0.001236, 15.961232], [2.8245, 2.8245, 7.987592], [2.725094, 2.824149, 15.996588], [5.755114, 0.010879, 3.98183], [5.649, 0.0, 11.981388], [5.751033, 0.002268, 19.941555], [2.929321, 2.835107, 3.958742], [2.8245, 2.8245, 11.981388], [2.928179, 2.823934, 20.01279], [2.841405, 0.027541, 1.9606], [2.824537, -9e-06, 9.98449], [2.830201, -0.001246, 17.969275], [5.66978, 2.853661, 1.960334], [5.648963, 2.824491, 9.98449], [5.64804, 2.82386, 17.971037], [2.84255, 0.004054, 5.989795], [2.824463, 9e-06, 13.978286], [5.6656, 2.828685, 5.990015], [5.649037, 2.824509, 13.978286], [5.676038, 2.830901, 21.93413], [1.337189, 1.563949, 23.978474], [1.276239, 1.60536, 31.677342], [1.270067, 1.592766, 39.55845], [4.073623, 1.317791, 24.046877], [4.021537, 1.244104, 31.934354], [4.009915, 1.208483, 39.80466], [4.248564, 1.378293, -0.045364], [1.609178, 4.342619, 23.865393], [1.636824, 4.352688, 31.684782], [1.6506, 4.339826, 39.573275], [4.320671, 4.070221, 24.063903], [4.382121, 3.991432, 31.941794], [4.397811, 3.954487, 39.819782], [4.220628, 4.199088, -0.042128], [0.151028, -0.10347, 25.993193], [0.196759, -0.018191, 33.844748], [0.168648, 0.001375, 41.736803], [2.693423, 2.825399, 25.94507], [2.653318, 2.80224, 33.796353], [2.67886, 2.795394, 41.676313], [1.42998, 1.335178, 27.978119], [1.438784, 1.358916, 35.871271], [1.433909, 1.385369, 43.731435], [4.292244, 1.408017, 27.760577], [4.261282, 1.396057, 35.62733], [4.222762, 1.383589, 43.558377], [1.403671, 4.150213, 28.016264], [1.400822, 4.179852, 35.866758], [1.410623, 4.2034, 43.719911], [4.180598, 4.227021, 27.797131], [4.22332, 4.216993, 35.622817], [4.263921, 4.205731, 43.550239], [5.547951, 0.005059, 21.894493], [5.465685, -0.065214, 29.780145], [5.465345, 5.594101, 37.64934], [5.565934, 5.580272, 45.579804], [3.004561, 2.754516, 29.83773], [3.008786, 2.773671, 37.697735], [2.923531, 2.76164, 45.575925], [5.655219, 0.005495, 23.948652], [5.65368, -0.026104, 31.809568], [5.659102, -0.062913, 39.69953], [2.819443, 2.838127, 24.002728], [2.82918, 2.798397, 31.809568], [2.834873, 2.757809, 39.68097], [2.837371, 2.930763, -0.069823], [5.646909, 0.118556, 27.880089], [5.655552, -0.036545, 35.747044], [5.665941, -0.185762, 43.663297], [2.828528, 2.944462, 27.901772], [2.831052, 2.787955, 35.747044], [2.820121, 2.639645, 43.610482], [2.80891, 5.694641, 25.954322], [2.824047, 5.589034, 33.839079], [2.833455, 5.496105, 41.724991], [0.009873, 2.874877, 25.986345], [0.012988, 2.770782, 33.840549], [0.007638, 2.686118, 41.730099], [2.867041, 0.013811, 21.891143], [2.832073, 0.065062, 29.798082], [2.838057, -0.013124, 37.655008], [2.842547, -0.068314, 45.584367], [5.644067, 2.877582, 29.803647], [5.649117, 2.805128, 37.653539], [5.652471, 2.748471, 45.586332]]}}, "run_times": ["r²SCAN relaxation of a strained layer in the DFT code, 4 runs (20 atoms): 22 to 87 s each on 16 vCPUs (AMD EPYC, Intel Xeon).", "r²SCAN bands and permittivity of a strained layer in the DFT code, 2 runs (20 atoms): 106 to 261 s each on 16 vCPUs (Intel Xeon).", "r²SCAN, HSE06, dielectric-dependent hybrid and spin–orbit levels of a strained layer in the DFT code, 2 runs (20 atoms): 122 to 151 s each on 16 vCPUs (AMD EPYC).", "r²SCAN relaxation of the superlattice (120 atoms): 248 s on 16 vCPUs (AMD EPYC)."]}